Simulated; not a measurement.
{"formula": "KFePdF6", "space_group": "P312", "property": "Bader charges", "method": {"name": "r²SCAN+U (U = 2.5 eV on Fe), with Bader's analysis of the density", "program": "our DFT code", "known_error": "In our tests on over 100 crystals, our DFT code's and VASP's mean charges of an element differed by 0.01 e in the median, and by about 0.3 e at most, in perchlorates, where our DFT code's match a calculation with all the electrons."}, "notes": ["A Bader charge is not an oxidation state: in a salt it's usually smaller, and in an alloy it also counts how the atoms share the space.", "Our own script averages the atoms' charges, and gives any maximum of the density on a bond between two like atoms of a non-metal or metalloid to those atoms.", "The remaining notes are on the crystal's structure and ground state.", "r²SCAN+U can choose the wrong magnetic order, or give one to a crystal that really has none."], "caution": "The crystal's structure or ground state is in some doubt; see the notes after the results.", "values": {"mean_charges_e": {"K": 0.92, "Fe": 2.13, "Pd": 1.32, "F": -0.73}, "mean_basin_volumes_Å3": {"K": 20.7, "Fe": 7.3, "Pd": 15.7, "F": 16.2}}, "structure": {"cell": {"a": 5.547, "c": 5.535}, "sites": [["K", "1a", 0, 0, 0], ["Fe", "1d", "1/3", "2/3", 0.5], ["Pd", "1f", "2/3", "1/3", 0.5], ["F", "6l", 0.0311, 0.3856, 0.3046]], "relaxed_in": "r²SCAN+U (U = 2.5 eV on Fe)", "starting_structure": "a calculated one from the Alexandria database"}, "ground_state": {"method": "r²SCAN+U", "program": "our DFT code", "energy_above_hull_meV_per_atom": 35, "magnetic_order": "ferrimagnetic", "kind_of_order_is_decided_in_this_method": false}, "notes_on_the_results": {"notes": ["The basins leave out 5% of the cell, where the density is under 0.001 electrons per bohr³.", "The remaining notes are on the crystal's structure and ground state.", "The magnetic order is undecided, since the lowest states are too close to rank with confidence.", "The crystal has moments on Pd, which has no U, and in our tests on such compounds the gap in r²SCAN+U was typically a third of HSE06's."]}, "run_times": {"this_property": ["Our DFT code, r²SCAN+U single point with Bader charges (9 atoms, 392 k-points, spin-polarised): 79 s on 4 vCPUs (Intel Xeon)."]}}